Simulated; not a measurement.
{"film": "amorphous CaMgSi₂O₆", "guest": "Na", "method": "Plane-wave PAW DFT in our DFT code, at Γ, in fixed periodic cells with one added atom of the guest. Many starts were proposed by a learned potential, and r²SCAN found every structure here, with a cutoff of 330 eV, coarse grids and a held total spin. Energies are single points at those structures, with a free spin and the program's search for lower electronic states, in r²SCAN, r²SCAN+rVV10 and PBEsol at 570 eV, and in HSE06 and DD-PBE0 at 510 eV. (The cutoffs are smooth, and the program's warnings quote their upper ends, 10% higher.) Another method may prefer another site, spin or path than r²SCAN's. DD-PBE0 is PBE0 with 1/ε∞ of exact exchange, here 0.38. A full shell with a wide gap was tested for a magnetic state only in r²SCAN. There is no spin–orbit coupling, and no thermal or zero-point term. A cell's highest filled and lowest empty Kohn–Sham levels are given where they lie at the guest, shifted for its images, which can put them outside the gap.", "cells": "The film is modelled by 6 periodic cells, with no surface, which were chosen from 8 for a low energy, a wide gap and few dangling bonds. First the learned potential PET-MAD-S 1.6 quenched them from the melt at a median rate of about 70 K/ps, with springs to keep hot anions from pairing. r²SCAN, in an earlier build of our DFT code, then aged each by keeping whichever of over 100 local disturbances lowered it, and r²SCAN+rVV10 relaxed it to zero stress. This record uses 2 of them.", "check_against_measurements": "We found no measured energy of solution or charge level to check these against. Ten ions' bonds in silica, two silicate glasses and As₂Se₃ were a mean of 3.7% from those in X-ray absorption, and mostly too long, which missed our mark of 3%. The measured ions have compensating charges nearby, which these lack, and six are in a glass of another composition.", "known_errors": "Cells scatter by a median 0.14 eV, and in 10 trials another seed's first search moved the stablest energy by a mean of 0.15 eV (each about 6% of a typical one), and at worst by 0.65 eV. In cells four times as large, 9 energies at charge +1 moved by a mean of 0.02 eV (about 1%), 16 at +2 by 0.10 eV (2%), and 10 at higher charges by 0.25 eV (5%), and at worst by 0.53 eV. About a tenth of charged sites have a potential that is centred away from the guest, and can be further off. VASP's r²SCAN, at the same structures, differed from 21 energies of solution by a mean of 0.04 eV (1.5%). A search twice as hard found a site over 0.1 eV lower for 16 of 81 charges, and ended that much higher for 3. Real films have rarer and deeper sites, and other defects, than a few small cells do, and their density may differ.", "film_alone": {"atoms_in_a_cell": {"Ca": 11, "Mg": 11, "O": 66, "Si": 22}, "density_g_per_cm3": 2.88, "r²SCAN_permittivity_at_Γ_as_a_median_of_three_cells": {"static": 7.91, "optical": 2.63}, "gap_at_Γ_eV": {"r²SCAN": 4.8, "r²SCAN+rVV10": 4.7, "PBEsol": 4.13, "HSE06": 5.9, "DD-PBE0": 7.95}}, "definitions": "An energy of solution is that of moving one atom from its own crystal (bcc Na, relaxed in each semilocal method on a dense mesh), or from the vacuum, to the lowest site found in a cell. Any electrons go to or from the middle of that method's gap. A real contact sets another Fermi level, and each eV higher adds the charge × 1 eV, so a negative energy needn't mean that the metal dissolves. A charge is the whole cell's, and needn't be the guest's oxidation state. Its images are corrected by Kumagai and Oba's scheme. Charges from 0 to +1 were tried. A learned potential relaxed over 100 starts in a cell, in its voids and its bonds, and at each charge r²SCAN relaxed the lowest few and some others. The guest replaces no atom, so a slow reaction with the film could end lower. A charge has values only if r²SCAN leaves no loose electron, hole or spin in the film in at least half of the cells, though the film's own bonds may take up or give a pair of electrons. A level under 0 or over the gap lies in a band. Two of the film's atoms count as bonded up to 0.33 Å over their covalent radii's sum, unless both are Si, Ge, B or P and they share two or more N, O or C neighbours. A bond is listed as broken or made only if their distance also changes by over 0.5 Å, and a metal's contacts with metals, Si or Ge aren't listed.", "stablest_charge_at_mid-gap": {"r²SCAN": "+1", "r²SCAN+rVV10": "+1", "PBEsol": "+1", "HSE06": "+1", "DD-PBE0": "+1"}, "its_mean_energy_of_solution_eV": {"from_its_crystal": {"r²SCAN": -1.86, "r²SCAN+rVV10": -2.0, "PBEsol": -1.68}, "from_the_free_atom": {"r²SCAN": -2.93, "r²SCAN+rVV10": -3.13, "PBEsol": -2.83, "HSE06": -2.98, "DD-PBE0": -3.3}}, "references'_moments_μB": {"the_free_atom": 1.0}, "methods_agree_on": {"the_sign_from_its_crystal": true, "the_sign_from_the_free_atom": true}, "by_charge": {"+1": {"mean_from_its_crystal_eV": {"r²SCAN": -1.86, "r²SCAN+rVV10": -2.0, "PBEsol": -1.68}, "mean_from_the_free_atom_eV": {"r²SCAN": -2.93, "r²SCAN+rVV10": -3.13, "PBEsol": -2.83, "HSE06": -2.98, "DD-PBE0": -3.3}, "r²SCAN_lowest_sites": {"cell 1": {"from_its_crystal_eV": -2.14, "charge_correction_in_that_eV": 0.25, "film's_bonds_changed": {"broken": {"Ca–O": 2, "Mg–O": 1}, "made": {"Ca–O": 2}}, "neighbours_Å": "O 2.31, O 2.31, O 2.36, O 2.63, O 2.87", "guest's_Bader_charge_e": 0.9, "cell's_moment_μB": 0, "atoms_within_3.6_Å_of_the_guest_xyz": "O 0.77 1.04 -1.91; O -0.08 -2.25 -0.52; O -1.13 1.12 1.74; O 1.40 -0.56 2.16; O -2.07 -0.14 -1.98; O 2.16 1.82 1.13; O -2.45 1.88 -0.22; O 2.18 -1.28 -1.82; Si 1.52 -0.12 -2.72; Ca 0.99 -2.77 1.35; Si -2.68 1.28 1.33; Mg -0.55 0.03 3.24; Si 2.05 0.87 2.51; Si -2.84 1.31 -1.69"}, "cell 2": {"from_its_crystal_eV": -1.57, "charge_correction_in_that_eV": 0.19, "film's_bonds_changed": {"broken": {"Ca–O": 1, "Mg–O": 1, "Si–O": 1}, "made": {"Mg–O": 2}}, "neighbours_Å": "O 2.16, O 2.28, O 2.28, O 2.32, O 2.81, Ca 2.92", "guest's_Bader_charge_e": 0.88, "cell's_moment_μB": 0, "highest_filled_level": {"over_the_film's_valence_edge_eV": -0.36, "share_on_the_guest": 0.0}, "atoms_within_3.6_Å_of_the_guest_xyz": "O 0.22 0.32 2.13; O -0.60 -2.16 0.41; O -0.35 2.25 -0.18; O 1.02 0.62 -1.99; O 2.57 -0.99 -0.55; Si 2.50 0.38 -1.35; Ca -0.73 -0.53 -2.78; O -1.92 1.43 -2.06; Si 1.38 -0.67 2.77; O 2.71 1.64 -0.21; Si 0.09 1.94 2.52; Si -1.73 2.55 -0.87; O 1.44 -2.14 2.12; Si -1.18 -3.07 -0.76; Mg 1.28 3.20 -0.05; Mg 2.24 -2.61 0.36; O -3.44 -0.56 0.67"}}}}, "charges_with_no_value": {"0": "In r²SCAN an electron lies in the film, away from the guest, in most or all of the cells."}, "run_times": ["the guest's starting places, by geometry alone, 2 runs: 10 s each on 4 vCPUs (Intel Xeon).", "relaxations with a learned potential, and not DFT, 8 runs (111 atoms): 4 to 38 s each on one shared H100.", "relaxations at each charge, in r²SCAN at the searches' cutoff, in our DFT code, 2 runs (111 atoms): 553 to 578 s each on 8 vCPUs (AMD EPYC).", "single points in r²SCAN, then r²SCAN+rVV10, then PBEsol, with the search for lower states, in our DFT code, 6 runs (110 to 111 atoms): 50 to 885 s each on 8 vCPUs (AMD EPYC, Intel Xeon).", "single points in HSE06, then DD-PBE0, with the search for lower states, in our DFT code, 2 runs (110 atoms): 20 to 23 s each on one H200.", "single points in HSE06, then DD-PBE0, with the search for lower states, in our DFT code, 3 runs (111 atoms): 15 to 39 s each on one H100.", "relaxations of the film with the guest taken out, in r²SCAN at the searches' cutoff, in our DFT code, 2 runs (110 atoms): 130 to 166 s each on 4 vCPUs (AMD EPYC, Intel Xeon).", "single points in r²SCAN, with the search for lower states, in our DFT code, 2 runs (110 atoms): 49 to 65 s each on 8 vCPUs (AMD EPYC).", "relaxations at each charge, in r²SCAN at the searches' cutoff, in our DFT code (111 atoms): 64 s on 4 vCPUs (AMD EPYC).", "single points in HSE06, then DD-PBE0, with the search for lower states, in our DFT code (111 atoms): 261 s on 16 vCPUs (Intel Xeon).", "the free atom in r²SCAN, in our DFT code (1 atoms): 24 s on 8 vCPUs (AMD EPYC).", "the free atom in r²SCAN+rVV10, in our DFT code (1 atoms): 30 s on 8 vCPUs (AMD EPYC).", "the free atom in PBEsol, in our DFT code (1 atoms): 10 s on 8 vCPUs (AMD EPYC).", "the free atom in HSE06, in our DFT code (1 atoms): 23 s on 8 vCPUs (AMD EPYC).", "the free atom in DD-PBE0, in our DFT code (1 atoms): 39 s on 8 vCPUs (AMD EPYC).", "the guest's own crystal, relaxed in r²SCAN, in our DFT code (1 atoms): 10 s on 8 vCPUs (AMD EPYC).", "the guest's own crystal, relaxed in r²SCAN+rVV10, in our DFT code (1 atoms): 10 s on 8 vCPUs (AMD EPYC).", "the guest's own crystal, relaxed in PBEsol, in our DFT code (1 atoms): 8 s on 8 vCPUs (AMD EPYC)."]}